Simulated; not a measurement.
{"formula": "Na3PaNp2Te6", "space_group": "C2/m", "property": "electric field gradients and quadrupole couplings", "method": {"name": "r²SCAN+rVV10", "program": "dft", "known_error": "In our tests on 74 crystals, none a known magnet or with a U, 83 quadrupole couplings lay typically 10% from the measured ones, but small ones can be far off, and in four salts with nearly degenerate d orbitals Fe's Mössbauer splittings were mostly 1.6 to 3 times too large."}, "notes": ["The gradients are for atoms at rest. Vzz is the tensor's principal value of largest size. A coupling is the size of eQVzz/h, for the isotope's tabulated quadrupole moment Q (Stone, IAEA, INDC(NDS)-0833, 2021). A site's number counts its element's sites in the structure's order.", "Spin–orbit coupling is left out, which can move the gradients at and beside Pa, Np and Te. In our tests it moved some heavy elements' by next to nothing, and Bi's in Bi₂Se₃ by over half.", "The gradients are those of the magnetic state, whose order, uneven filling of the orbitals or slight distortion can give a site a gradient or an asymmetry that the structure's symmetry forbids. Where it makes a site's atoms differ, the largest is given. An NQR line leaves out the hyperfine field of that order, which would split it.", "The remaining notes are on the crystal's structure and ground state.", "Few compounds of Pa have been made, so a missing competing phase is likelier than usual.", "A partly filled 5f shell has several states in r²SCAN, and a calculation can end in one that is up to 0.1 eV per atom above the lowest, with another gap and another ranking of the magnetic orders. In our tests, r²SCAN's volumes for metals with moments on uranium, plutonium or americium ran from 6% too small to 15% too large.", "The ground state's moments on protactinium and neptunium are the spins alone, without the orbital moments that spin–orbit coupling brings. The real moments on protactinium and neptunium, and their order, may be quite different, and in many such metals they vanish.", "DFT can miss strong correlation in the 5f bands of protactinium and neptunium, so the real states at the Fermi level may be quite different.", "r²SCAN+rVV10 can give a metal moments that are too large, or that the real one lacks, and can choose the wrong order."], "caution": "Some of these results are doubtful; see the notes after them.", "values": {"sites": {"Na1": {"Vzz_1e21_V_per_m2": 0.1, "asymmetry": 0.47, "Vzz_axis": "towards a neighbouring Te", "isotope": "23Na", "quadrupole_coupling_size_MHz": 0.254, "highest_NQR_line_MHz": 0.132}, "Na2": {"Vzz_1e21_V_per_m2": -0.06, "asymmetry": 0.36, "Vzz_axis": "along c", "isotope": "23Na", "quadrupole_coupling_size_MHz": 0.149, "highest_NQR_line_MHz": 0.076}, "Pa": {"Vzz_1e21_V_per_m2": null}, "Np": {"Vzz_1e21_V_per_m2": null}, "Te1": {"Vzz_1e21_V_per_m2": null}, "Te2": {"Vzz_1e21_V_per_m2": null}}}, "structure": {"cell": {"a": 7.765, "b": 13.39, "c": 7.892, "beta": 108.93}, "sites": [["Na", "2a", 0, 0, 0], ["Na", "4g", 0, 0.3328, 0], ["Pa", "2d", 0, 0.5, 0.5], ["Np", "4h", 0, 0.168, 0.5], ["Te", "4i", 0.2503, 0, 0.7422], ["Te", "8j", 0.247, 0.3351, 0.7435]], "relaxed_in": "r²SCAN+rVV10", "starting_structure": "a calculated one from the Alexandria database"}, "ground_state": {"method": "r²SCAN+rVV10", "program": "dft", "energy_above_hull_meV_per_atom": 10, "magnetic_order": "ferromagnetic"}, "notes_on_the_results": {"notes": ["In 10²¹ V/m², Vzz comes out as −6.74 (asymmetry 0.84) at Pa and −2.81 (asymmetry 0.89) at Np. That isn't given as a value, since the f shell may be partly filled, and this calculation can't be relied on for which of its orbitals are filled.", "In 10²¹ V/m², Vzz comes out as −1.06 (asymmetry 0.85) at Te1 and +0.82 (asymmetry 0.39) at Te2. That isn't given as a value, since it changes much with the k-points.", "At Na1, a coarser mesh of k-points changes the gradient by 23%.", "At Na2, a coarser mesh of k-points changes the gradient by 23%.", "Where the asymmetry is near 1, Vzz's sign and axis say little."]}, "run_times": {"this_property": ["r²SCAN+rVV10 single point with electric field gradients, 2 runs (12 atoms, spin-polarised): 4.6 min (252 k-points) and 14 min (512 k-points) on 16 vCPUs (Intel Xeon)."]}}